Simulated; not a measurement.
{"series": "Adsorption of Hf(NEtMe)4 on the bare nonpolar faces of hexagonal semiconductors", "what_changes": "the compound", "about": "These values are gathered from the members' own records, and the series may have further members that aren't given here. A pair of members is compared in the methods that have both. The methods disagree on it if two put it in opposite orders, each by more than any stated margin, and it's otherwise too close to tell if one is within that margin. Signs are counted likewise. A percentage is null where the mean size is within the margin. Agreement between methods doesn't show that they're right.", "quantities": [{"quantity": "adsorption energy, in eV", "methods_and_checks": ["Plane-wave PAW DFT, with one adsorbate in a periodic slab's cell. A learned potential proposed the poses, r²SCAN+rVV10 relaxed the best, and the other functionals took its lowest structure, which they relaxed again on metals and left as it was elsewhere, so another form may be lower in them. Each value is for the lowest structure found in which the adsorbate stays whole, counted from the clean slab and the free adsorbate, and is negative for binding. A member that reacted in every start, or in effect in its lowest structure, is missing. Reactions weren't searched for and no barrier was calculated, so a member with no remark on a lower product may be only metastable too. Members can also differ in their cell, as each one's coverage shows, and unlike surfaces in their slab's thickness and in how fully they're ended."], "members": [{"member": "bare AlN(10-10)", "note": "0.6 per nm²; Hf bonded to the surface's N at 2.23 Å, with 2 Hf–N bonds much stretched; its class is unchecked against measurements; its own record has a doubt", "r²SCAN+rVV10": -5.68, "rev-vdW-DF2": -5.06, "RPBE-D3": -5.13, "HSE06-D3": -6.3, "ωB97M-V": -6.14}, {"member": "bare GaN(10-10)", "note": "0.6 per nm²; Hf bonded to the surface's N at 2.15 Å, with 1 Hf–N bond much stretched; its class is unchecked against measurements; its own record has a doubt", "r²SCAN+rVV10": -4.58, "rev-vdW-DF2": -3.91, "RPBE-D3": -3.97, "HSE06-D3": -4.88, "ωB97M-V": -4.92}, {"member": "bare wurtzite ZnO(10-10)", "note": "0.5 per nm²; Hf bonded to the surface's O at 2.07 Å; its class is unchecked against measurements", "r²SCAN+rVV10": -3.88, "rev-vdW-DF2": -3.22, "RPBE-D3": -3.77, "HSE06-D3": -3.9, "ωB97M-V": -4.07}], "agreement": {"margin": 0.05, "all methods": {"on_each_member's_sign": {"agree": 3, "disagree": 0}, "on_each_pair's_order": {"agree": 3, "disagree": 0}}, "rev-vdW-DF2 against r²SCAN+rVV10": {"on_each_member's_sign": {"agree": 3, "disagree": 0}, "on_each_pair's_order": {"agree": 3, "disagree": 0}, "mean_difference": 0.65, "mean_absolute_difference_as_percent_of_the_mean_size": 13.8, "mean_absolute_difference_in_changes_between_members_as_percent_of_their_mean_size": 2.8}, "RPBE-D3 against r²SCAN+rVV10": {"on_each_member's_sign": {"agree": 3, "disagree": 0}, "on_each_pair's_order": {"agree": 3, "disagree": 0}, "mean_difference": 0.423, "mean_absolute_difference_as_percent_of_the_mean_size": 9.0, "mean_absolute_difference_in_changes_between_members_as_percent_of_their_mean_size": 27.8}, "HSE06-D3 against r²SCAN+rVV10": {"on_each_member's_sign": {"agree": 3, "disagree": 0}, "on_each_pair's_order": {"agree": 3, "disagree": 0}, "mean_difference": -0.313, "mean_absolute_difference_as_percent_of_the_mean_size": 6.6, "mean_absolute_difference_in_changes_between_members_as_percent_of_their_mean_size": 33.3}, "ωB97M-V against r²SCAN+rVV10": {"on_each_member's_sign": {"agree": 3, "disagree": 0}, "on_each_pair's_order": {"agree": 3, "disagree": 0}, "mean_difference": -0.33, "mean_absolute_difference_as_percent_of_the_mean_size": 7.0, "mean_absolute_difference_in_changes_between_members_as_percent_of_their_mean_size": 15.0}}}]}